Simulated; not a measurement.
{"material": "amorphous SiO₂/largely crystalline HfO₂ with an oxide layer of 75% Tc and 25% Na", "family": "dipole layers between amorphous silica and largely crystalline hafnia", "design": {"dopant": "Na", "codopant": "Tc", "share": 75}, "added_cations_1e14_per_cm2": {"Na": 1.81, "Tc": 5.44}, "method": "Learned potentials made this structure. NEP89 quenched the two films, and PET-MAD relaxed them, and then, with every mass set to 25 u, melted the middle of the stack at 5000 K, held it at 3200 K for 4.5 ps, cooled it to 1400 K in 9 ps and then to 100 K, and relaxed it. r²SCAN at 500 eV (PAW, Γ point, dipole correction) then relaxed it for up to 12 steps, towards 0.12 eV/Å. Atoms tagged 0 stayed where the potentials put them, and those tagged 2 moved as one body. The undoped stacks' and crystalline oxides' values were calculated beforehand in the DFT code, with the same PAW files. A threshold shift is the vacuum step of a blank, which is the same stack with a layer of HfO₂, less this stack's. In trials with Tc alone, no chain of bonds joined the silica to the hafnia in 8 of 11 cells. The shift of such a cell is that of two separate faces with the oxide between them, and not of a bonded gate stack.", "check_against_measurements": "This method missed its check: for six elements, differences between mean shifts were 0.32 V off, where 0.25 was allowed and predicting no change gives 0.44. That supports a large change's direction, and not its size. The other quantities are unchecked. No measured shift was compared for Na. No measured shift was compared for Tc.", "limits": "There is no silicon channel, gate metal or fixed charge, and the layer was put at the interface by hand. The potentials have no explicit long-range electrostatics. PET-MAD's energies favour large dipoles more than r²SCAN's do, so it probably exaggerates differences between layers. The slab's free faces can set its gap. The melt's height is fixed by an assumed volume for each oxide, which the added thickness mostly repeats.", "note": "This is one small glass. Its step scatters from glass to glass by 0.6 to 1.2 V, depending on the layer, so only the mean of many is a prediction. A state's shares are as the DFT code divides it among the atoms, and another division would give other shares.", "zero_of_the_shifts": "The blank only adds HfO₂ to HfO₂, which should shift nothing, yet its vacuum step lies 0.26 ± 0.05 V from that of the stack with no layer, for an unknown cause. So the zero of these shifts is unsure by about that much, and those from the blank were mostly more negative than the measured ones.", "r2SCAN": {"vacuum_step_hafnia_less_silica_eV": -1.348, "slab_gap_eV": 1.353, "highest_filled_state_shares": {"O": 0.94, "Si": 0.0, "Hf": 0.06, "Tc": 0.0, "Na": 0.0}, "lowest_empty_state_shares": {"O": 0.49, "Si": 0.0, "Hf": 0.02, "Tc": 0.49, "Na": 0.0}, "threshold_shift_V": -0.596, "largest_force_left_eV_per_angstrom": 0.126, "dopants": {"Na": {"effective_coordination_number": 4.21, "oxygen_bond_angstrom": 2.364, "share_of_its_oxygens_on_Si": 0.12, "share_of_its_oxygens_on_Hf": 0.12}, "Tc": {"effective_coordination_number": 3.97, "oxygen_bond_angstrom": 1.723, "share_of_its_oxygens_on_Si": 0.04, "share_of_its_oxygens_on_Hf": 0.48}}, "Si_O_Si_bridges": 46, "oxygens_on_one_Si": 4, "O_O_bonds": 0}, "structure_from_the_learned_potentials": {"cell_angstrom": [10.5, 10.5, 31.0], "elements": "O O O O O Si Si O Si Si Si Si O O O O O O Si O O O Si O Si Si O Si Si O O O O O O Si O O O O Si O O O O Si Si Si O O O Si Si Si O O O O O O O Si O O O Si O O Si Si O O Hf Hf O Hf Hf O Hf O O O O O Hf O O O O Hf O O Hf Hf Hf Hf Hf O Hf O O Hf Hf O O O O O O O O Hf O O Hf O Hf O O O O O Hf O O Hf O O O O O Hf O O O O Hf O Hf O O O Hf O Tc O Na O Na O O O Tc O O O Tc O O O O Tc O O O O Tc O O O O O O Tc", "tags": "111000101010110100111100010011000101110011101011010100111101110001110000212121122211121111122121111122212111222222222221211111122122211121121222111111111111111111111111111111", "positions_angstrom": [[7.373, 0.553, 9.79], [1.194, 7.955, 9.39], [9.507, 8.688, 13.134], [3.056, 2.138, 5.143], [9.836, 2.84, 7.435], [6.588, 8.017, 8.392], [9.806, 7.356, 14.055], [6.633, 6.939, 7.188], [2.352, 9.066, 9.736], [5.746, 5.693, 6.7], [6.29, 3.59, 11.161], [9.728, 3.36, 5.881], [9.152, 9.342, 10.461], [4.931, 3.464, 12.043], [7.892, 8.933, 8.238], [3.032, 1.991, 10.671], [4.562, 0.267, 6.31], [6.863, 2.815, 7.376], [6.454, 6.608, 11.203], [0.83, 1.671, 12.106], [7.347, 2.441, 11.646], [6.401, 7.21, 9.73], [1.737, 2.535, 5.976], [1.404, 1.349, 7.052], [3.181, 6.99, 6.556], [1.843, 6.513, 9.055], [0.522, 5.616, 8.385], [4.098, 9.515, 7.177], [8.449, 8.962, 11.904], [1.156, 10.193, 15.982], [2.936, 9.624, 8.328], [5.341, 8.984, 8.066], [10.031, 4.957, 6.006], [0.972, 2.184, 14.702], [1.696, 6.51, 6.154], [1.535, 1.334, 10.698], [3.352, 8.306, 10.788], [2.552, 5.85, 10.359], [3.284, 7.019, 8.19], [5.412, 4.876, 8.061], [4.113, 2.051, 11.905], [0.572, 1.838, 9.507], [6.964, 5.056, 11.195], [1.871, 3.975, 6.745], [0.636, 3.083, 17.492], [6.883, 3.196, 5.781], [1.486, 5.503, 13.446], [1.609, 2.482, 13.312], [3.531, 8.483, 6.054], [1.608, 4.045, 12.79], [0.426, 2.668, 5.02], [3.375, 6.806, 11.439], [5.512, 3.273, 8.176], [0.095, 1.511, 8.008], [8.31, 1.294, 16.455], [7.51, 7.617, 11.927], [0.024, 6.22, 13.166], [2.601, 6.534, 12.837], [6.562, 4.777, 5.651], [5.258, 0.887, 11.631], [7.593, 10.304, 12.294], [8.537, 10.111, 9.107], [9.449, 0.382, 7.91], [4.343, 6.039, 5.976], [8.344, 2.953, 5.173], [6.874, 0.906, 11.322], [5.747, 3.013, 9.728], [4.937, 6.511, 11.742], [0.892, 5.282, 6.846], [4.426, 1.811, 5.934], [4.299, 2.592, 7.357], [5.72, 2.302, 5.086], [7.512, 1.879, 25.549], [2.302, 0.154, 20.566], [2.26, 0.736, 25.969], [1.47, 6.596, 16.537], [4.012, 1.886, 25.549], [5.781, 9.618, 22.219], [9.458, 0.291, 20.755], [2.256, 5.99, 25.977], [0.509, 3.139, 23.97], [9.26, 8.429, 25.918], [6.494, 1.472, 18.831], [7.556, 9.961, 20.416], [4.114, 3.221, 21.786], [5.764, 0.736, 25.972], [1.608, 5.363, 15.046], [4.17, 6.952, 20.086], [5.772, 4.457, 22.34], [7.549, 3.366, 21.89], [3.749, 1.471, 20.899], [0.507, 5.665, 24.162], [4.007, 7.14, 25.547], [5.641, 5.746, 20.388], [9.26, 9.797, 24.44], [0.585, 8.095, 21.878], [7.441, 8.277, 21.682], [2.186, 7.054, 21.851], [8.88, 5.939, 19.544], [9.488, 7.076, 21.112], [9.257, 5.988, 25.98], [0.509, 1.882, 25.55], [5.761, 9.8, 24.444], [4.124, 10.32, 15.72], [5.759, 5.992, 25.976], [2.275, 9.596, 22.284], [9.266, 9.472, 22.318], [8.962, 1.953, 21.687], [7.512, 0.414, 24.152], [5.759, 3.178, 25.924], [9.26, 3.174, 25.932], [2.259, 9.803, 24.44], [2.256, 8.431, 25.912], [0.508, 8.391, 23.96], [7.51, 7.136, 25.549], [0.508, 0.418, 24.154], [9.259, 4.546, 24.457], [7.519, 3.137, 23.971], [5.756, 8.432, 25.918], [10.348, 4.434, 20.063], [4.01, 8.392, 23.96], [2.434, 5.19, 17.82], [0.431, 3.302, 21.768], [9.303, 4.384, 22.412], [4.388, 4.666, 15.701], [5.653, 0.384, 20.605], [1.792, 0.533, 18.509], [7.514, 8.386, 23.962], [4.008, 5.664, 24.164], [7.617, 9.056, 16.169], [4.013, 0.418, 24.156], [5.759, 4.552, 24.454], [2.261, 3.177, 25.924], [5.802, 7.087, 22.045], [6.054, 1.982, 21.689], [6.34, 2.957, 16.569], [0.508, 7.138, 25.546], [7.564, 4.591, 20.283], [3.972, 8.048, 21.693], [9.258, 0.731, 25.97], [5.948, 6.944, 16.164], [7.511, 5.664, 24.163], [2.256, 4.55, 24.453], [4.011, 3.139, 23.967], [1.148, 4.234, 18.592], [1.96, 3.365, 19.826], [9.82, 0.741, 14.596], [8.361, 3.698, 17.913], [2.736, 1.722, 15.972], [3.038, 7.672, 15.777], [9.152, 1.4, 18.998], [5.159, 8.445, 13.981], [7.924, 2.053, 17.918], [5.651, 5.153, 18.186], [0.065, 7.633, 15.452], [4.425, 4.185, 20.2], [3.747, 8.965, 14.748], [3.205, 1.949, 13.25], [8.307, 6.793, 14.576], [4.056, 9.585, 20.229], [2.655, 9.446, 13.561], [5.021, 3.948, 17.085], [9.763, 9.682, 17.849], [3.859, 2.844, 17.683], [0.808, 1.398, 21.186], [7.25, 7.144, 19.959], [0.926, 9.787, 17.611], [0.098, 5.846, 18.115], [8.298, 6.726, 17.556], [1.65, 10.242, 10.547], [1.644, 8.242, 17.929], [0.536, 9.435, 20.299], [2.242, 4.003, 22.33], [7.551, 7.386, 16.139]]}, "structure_after_r2SCAN": {"cell_angstrom": [10.5, 10.5, 31.0], "elements": "O O O O O Si Si O Si Si Si Si O O O O O O Si O O O Si O Si Si O Si Si O O O O O O Si O O O O Si O O O O Si Si Si O O O Si Si Si O O O O O O O Si O O O Si O O Si Si O O Hf Hf O Hf Hf O Hf O O O O O Hf O O O O Hf O O Hf Hf Hf Hf Hf O Hf O O Hf Hf O O O O O O O O Hf O O Hf O Hf O O O O O Hf O O Hf O O O O O Hf O O O O Hf O Hf O O O Hf O Tc O Na O Na O O O Tc O O O Tc O O O O Tc O O O O Tc O O O O O O Tc", "tags": "111000101010110100111100010011000101110011101011010100111101110001110000212121122211121111122121111122212111222222222221211111122122211121121222111111111111111111111111111111", "positions_angstrom": [[7.371, 0.574, 9.763], [1.202, 7.977, 9.401], [9.575, 8.737, 13.029], [3.056, 2.138, 5.143], [9.836, 2.84, 7.435], [6.588, 8.017, 8.392], [9.872, 7.487, 14.035], [6.633, 6.939, 7.188], [2.343, 9.109, 9.745], [5.746, 5.693, 6.7], [6.319, 3.619, 11.147], [9.728, 3.36, 5.881], [9.162, 9.368, 10.427], [4.955, 3.505, 12.016], [7.892, 8.933, 8.238], [3.054, 2.044, 10.62], [4.562, 0.267, 6.31], [6.863, 2.815, 7.376], [6.455, 6.643, 11.214], [0.877, 1.819, 12.098], [7.373, 2.465, 11.63], [6.393, 7.232, 9.738], [1.737, 2.535, 5.976], [1.404, 1.349, 7.052], [3.181, 6.99, 6.556], [1.847, 6.53, 9.061], [0.522, 5.616, 8.385], [4.098, 9.515, 7.177], [8.46, 8.995, 11.861], [0.788, 10.526, 16.279], [2.936, 9.624, 8.328], [5.341, 8.984, 8.066], [10.031, 4.957, 6.006], [1.062, 2.278, 14.73], [1.696, 6.51, 6.154], [1.548, 1.402, 10.694], [3.359, 8.368, 10.792], [2.565, 5.899, 10.381], [3.284, 7.019, 8.19], [5.412, 4.876, 8.061], [4.136, 2.097, 11.851], [0.563, 1.863, 9.503], [6.969, 5.093, 11.192], [1.871, 3.975, 6.745], [1.007, 3.66, 17.484], [6.883, 3.196, 5.781], [1.561, 5.623, 13.537], [1.688, 2.563, 13.334], [3.531, 8.483, 6.054], [1.732, 4.16, 12.913], [0.426, 2.668, 5.02], [3.383, 6.876, 11.447], [5.512, 3.273, 8.176], [0.095, 1.511, 8.008], [8.615, 1.865, 16.481], [7.523, 7.65, 11.93], [0.042, 6.239, 13.276], [2.589, 6.688, 12.843], [6.562, 4.777, 5.651], [5.273, 0.928, 11.585], [7.603, 10.33, 12.263], [8.531, 10.124, 9.087], [9.449, 0.382, 7.91], [4.343, 6.039, 5.976], [8.344, 2.953, 5.173], [6.886, 0.935, 11.294], [5.772, 3.023, 9.724], [4.944, 6.578, 11.772], [0.892, 5.282, 6.846], [4.426, 1.811, 5.934], [4.299, 2.592, 7.357], [5.72, 2.302, 5.086], [7.911, 2.521, 25.552], [2.704, 0.802, 20.552], [2.658, 1.377, 25.972], [1.6, 7.014, 16.499], [4.411, 2.528, 25.552], [6.148, 10.266, 22.224], [9.834, 0.892, 20.702], [2.656, 6.631, 25.98], [0.908, 3.781, 23.973], [9.658, 9.071, 25.921], [6.852, 2.163, 18.832], [7.903, 10.635, 20.444], [4.509, 3.873, 21.79], [6.163, 1.377, 25.975], [1.776, 5.635, 15.139], [4.621, 7.652, 20.073], [6.178, 5.102, 22.332], [7.947, 3.983, 21.895], [4.131, 2.148, 20.855], [0.906, 6.306, 24.165], [4.406, 7.781, 25.549], [6.032, 6.394, 20.417], [9.659, 10.438, 24.443], [1.008, 8.707, 21.893], [7.792, 8.96, 21.713], [2.625, 7.699, 21.883], [9.264, 6.549, 19.582], [9.998, 7.64, 21.089], [9.656, 6.629, 25.982], [0.908, 2.524, 25.552], [6.16, 10.442, 24.446], [3.831, 10.863, 15.725], [6.158, 6.633, 25.979], [2.691, 10.259, 22.279], [9.664, 10.093, 22.288], [9.321, 2.544, 21.651], [7.911, 1.056, 24.154], [6.158, 3.819, 25.926], [9.659, 3.816, 25.935], [2.658, 10.445, 24.443], [2.655, 9.072, 25.915], [0.908, 9.032, 23.962], [7.909, 7.778, 25.552], [0.908, 1.059, 24.157], [9.658, 5.188, 24.46], [7.918, 3.779, 23.973], [6.155, 9.073, 25.921], [10.724, 5.004, 20.086], [4.409, 9.033, 23.963], [2.718, 5.816, 17.885], [0.817, 3.886, 21.799], [9.693, 4.992, 22.414], [4.811, 5.42, 15.639], [6.023, 1.058, 20.599], [2.052, 0.975, 18.479], [7.913, 9.028, 23.965], [4.407, 6.305, 24.166], [8.275, 9.633, 15.912], [4.412, 1.059, 24.159], [6.158, 5.193, 24.457], [2.66, 3.818, 25.927], [6.187, 7.73, 22.083], [6.415, 2.629, 21.71], [6.662, 3.567, 16.484], [0.907, 7.78, 25.549], [7.943, 5.198, 20.266], [4.38, 8.719, 21.697], [9.657, 1.372, 25.973], [6.187, 7.95, 16.306], [7.91, 6.305, 24.165], [2.656, 5.192, 24.456], [4.41, 3.781, 23.97], [1.482, 4.792, 18.625], [2.321, 3.889, 19.808], [9.827, 0.896, 14.61], [8.665, 4.359, 17.785], [2.599, 2.26, 16.324], [3.141, 8.131, 15.806], [9.538, 2.173, 19.003], [4.945, 9.15, 13.843], [8.282, 2.712, 17.903], [6.031, 5.74, 18.146], [0.18, 7.905, 15.366], [4.74, 4.893, 20.224], [3.56, 9.503, 14.734], [3.251, 1.986, 13.199], [8.358, 7.074, 14.685], [4.453, 10.255, 20.217], [2.269, 9.783, 13.694], [5.375, 4.598, 16.997], [9.802, 10.199, 18.482], [4.161, 3.543, 17.578], [1.172, 1.986, 21.196], [7.68, 7.789, 20.026], [0.923, 10.209, 17.924], [0.3, 6.295, 18.058], [8.564, 7.422, 17.597], [1.657, 10.302, 10.554], [1.629, 8.636, 17.998], [0.996, 10.022, 20.305], [2.62, 4.618, 22.328], [7.839, 8.03, 16.159]]}, "run_times": ["melt and quench of 2 cells with the learned potential PET-MAD, 64 runs (174 atoms): 2,402 to 5,936 s each on 4 vCPUs (AMD EPYC, Intel Xeon).", "r²SCAN relaxation, 128 runs (174 atoms): 200 to 1,229 s each on 16 vCPUs (AMD EPYC, Intel Xeon).", "HSE06 single point, 3 runs (174 atoms): 1,116 to 1,695 s each on 16 vCPUs (Intel Xeon)."]}